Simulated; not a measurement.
{"formula": "Ba3Y4O9", "space_group": "R32", "property": "Seebeck coefficient against doping and temperature", "of": {"carriers": "electrons"}, "method": {"name": "Boltzmann equation at a constant relaxation time, on r²SCAN's bands with spin–orbit coupling", "program": "The DFT code and BoltzTraP2 26.3.1", "known_error": "In our only tests with gaps over 1 eV in r²SCAN, on three oxides and TiCoSb, whose gaps reach 2.2 eV, it fell short of all 14 measured coefficients, typically by a third. Our checks add no k-points between the lines that a note describes, so a value can occasionally be off by several times what they show, above all where many bands cross near an edge, as in a supercell."}, "notes": ["Each mass is that of one parabolic band with as many electrons and the same conductivity or Seebeck coefficient.", "The values without an axis are for grains of all orientations side by side.", "While one sign of carrier conducts, the coefficient depends on how the relaxation time changes with energy, and not on its length. The second set of values has scattering in proportion to the density of states, which in doped crystals missed measurements by more, nearly always falling short, and sometimes had the wrong sign.", "The highest power factor is sought among the dopings of 10¹⁷ to 10²¹ per cm³ that give the coefficient the carriers' own sign, and leave the Fermi level within 0.5 eV of the gap.", "Doping only moves the Fermi level in the static crystal's bands, which is crude at 10²¹ per cm³. Phonon drag and polarons are left out, and whether the crystal can be so doped or so heated isn't calculated.", "The remaining notes are on the crystal's structure and ground state.", "The gap in r²SCAN is typically 20 to 30% too narrow, by our tests."], "structure": {"cell": {"a": 6.096, "c": 25.438}, "sites": [["Ba", "3a", 0, 0, 0], ["Ba", "6c", 0, 0, 0.4169], ["Y", "6c", 0, 0, 0.1565], ["Y", "6c", 0, 0, 0.2819], ["O", "9d", 0.4357, 0, 0], ["O", "18f", 0.0138, 0.5694, 0.4437]], "relaxed_in": "r²SCAN", "starting_structure": "a calculated one from the Materials Project"}, "values": {"net_doping_per_cm3": [1e+18, 1e+19, 1e+20, 1e+21], "seebeck_coefficient_microvolt_per_K": {"300 K": [-523, -334, -194, -104], "600 K": [-704, -506, -315, -142], "900 K": [-748, -550, -353, -158]}, "seebeck_coefficient_with_scattering_by_density_of_states_microvolt_per_K": {"300 K": [-419, -225, -57, 58], "600 K": [-575, -377, -184, -27], "900 K": [-651, -453, -257, -83]}, "seebeck_coefficient_by_axis_microvolt_per_K": {"a": {"300 K": [-520, -331, -191, -99], "600 K": [-697, -500, -308, -134], "900 K": [-741, -543, -346, -150]}, "c": {"300 K": [-527, -337, -196, -110], "600 K": [-710, -512, -321, -149], "900 K": [-755, -556, -359, -164]}}, "conductivity_over_relaxation_time_1e18_per_ohm_m_s": {"300 K": [0.025, 0.24, 1.8, 9.1], "600 K": [0.0097, 0.096, 0.91, 6.7], "900 K": [0.0064, 0.064, 0.63, 5.2]}, "conductivity_over_relaxation_time_by_axis_1e18_per_ohm_m_s": {"a": {"300 K": [0.019, 0.18, 1.3, 6.7], "600 K": [0.007, 0.07, 0.66, 4.7], "900 K": [0.0045, 0.045, 0.44, 3.6]}, "c": {"300 K": [0.037, 0.35, 2.7, 14], "600 K": [0.015, 0.15, 1.4, 11], "900 K": [0.01, 0.1, 1.0, 8.5]}}, "fermi_level_above_the_conduction_band_bottom_eV": {"300 K": [-0.08, -0.02, 0.05, 0.13], "600 K": [-0.28, -0.16, -0.04, 0.09], "900 K": [-0.5, -0.32, -0.14, 0.05]}, "conductivity_mass_in_electron_masses": {"300 K": [1.1, 1.2, 1.6, 3.1], "600 K": [2.9, 2.9, 3.1, 4.2], "900 K": [4.4, 4.4, 4.5, 5.4]}, "seebeck_mass_in_electron_masses": {"300 K": [1.3, 1.3, 2.0, 3.8], "600 K": [2.6, 2.6, 2.7, 2.8], "900 K": [2.4, 2.4, 2.4, 2.2]}, "highest_power_factor_over_relaxation_time_1e10_W_per_m_K2_s": {"300 K": 11, "600 K": 14, "900 K": 14}, "doping_at_that_power_factor_per_cm3": {"300 K": 6e+20, "600 K": 6e+20, "900 K": 7e+20}, "seebeck_coefficient_at_that_power_factor_microvolt_per_K": {"300 K": -126, "600 K": -179, "900 K": -194}, "gap_of_these_bands_eV": 3.88}, "ground_state": {"method": "r²SCAN", "program": "dft", "energy_above_hull_meV_per_atom": 24, "magnetic_order": "none"}, "notes_on_the_results": {"notes": ["The bands have a gap of 3.88 eV, against a gap of 3.88 eV without spin–orbit coupling.", "Within 0.3 eV of their bottom, the conduction bands have minima at Γ (one valley) and at the zone-boundary point k = (0.5, 0, 0.5) (3 valleys, 0.10 eV higher). Here k is in the reciprocal axes of the conventional cell. Valleys with a barrier of under 15 meV between them count as one. Where two bands cross, the interpolation can make the crossing look like a valley.", "The sums count the calculated bands' states within 1.2 eV of the band edges, with BoltzTraP2's limit on the Fermi function's argument (fd._FD_XMAX) set to 60. For the second set, our script finds the mean squared velocity at each energy in bins of 0.005 meV, on up to eight randomly shifted k-meshes.", "BoltzTraP2 interpolated the bands from 393 k-points that symmetry leaves distinct, and misses further points near the edges by about 1 meV. The crystal's lattice planes lie up to 8.5 Å apart, so each k-point near a band edge was put on a line of 16 across the zone, at right angles to those planes. As a check, the sums were repeated with lines of half as many, and with a Fourier series that is smoother from one line to the next, each time with other random shifts. That changes the given tables of Seebeck coefficients and conductivities by 1% or less, with a coefficient's size taken as at least 86 μV/K and at most 500.", "The remaining notes are on the crystal's structure and ground state.", "The crystal's relaxation began in space group R3 with 16 atoms in the primitive cell, and ended within 0.03 Å of the higher symmetry of space group R32."]}, "run_times": {"this_property": ["r²SCAN+SOC single point with band energies, 5 runs (16 atoms, 32 k-points): from 40 s (bands at 15 k-points) to 5.0 min (bands at 160 k-points) on 16 vCPUs, summing to 12 min.", "BoltzTraP2, band interpolation and Boltzmann transport, 3 runs (16 atoms, 38 bands): from 71 s (249 irreducible k-points) to 76 s (393 irreducible k-points) on 4 vCPUs (AMD EPYC), summing to 3.7 min.", "BoltzTraP2, band interpolation and search for valleys (16 atoms, 38 bands, 79 irreducible k-points): 3 s on 4 vCPUs (AMD EPYC).", "Together these used 3.4 vCPU-hours."]}}